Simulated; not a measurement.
{"material": "amorphous B₀.₉Ti₀.₁O₁.₅₅ on 4H-SiC", "family": "amorphous insulators on GaN and silicon carbide", "design": {"channel": "4H-SiC", "host": "B", "guest": "Ti", "share": 0.1, "nitrogen": 0}, "what": "one periodic stack of amorphous B₀.₉Ti₀.₁O₁.₅₅ and 4H-SiC(0001), with two interfaces", "formula": "Ti5B42C120H24O85Si120", "method": "Quenched from the melt with the learned potential PET-MAD, and partly relaxed in r²SCAN with the channel's inner planes held. The barriers use this stack's line-up, HSE06 edges for the channel, and dielectric-dependent PBE0 edges for the vibrating glass. The channel is two mirrored halves, whose backs are capped with hydrogen and face each other across a gap.", "check_against_measurements": {"summary": "Barriers for holes were compared with 18 photoemission values from three groups, mostly of simple oxides on GaN. A change of insulator within one group's values was 0.63 eV off, against 1.03 eV for predicting no change, but among the metal oxides alone it was hardly better than predicting no change. Barriers for electrons failed the same check (1.6 eV off, no better than no change), and oxynitrides, the interface's own dipole and the other properties are unchecked.", "properties": {"barrier for holes": {"bar": "missed, with an error in a change of 0.63 eV, where 0.5 was allowed and predicting no change gives 1.03", "least_change_taken_as_resolved": "0.65 eV"}}, "failed": {"barrier for electrons": "an error in a change of 1.63 eV, against a bar of 0.50 and 1.60 for predicting no change"}}, "known_limit": "Against 12 measured cases on GaN and SiC, ten of this method's conduction edges were within about 0.8 eV, as often high as low. MgO's was about 3 eV too low, and that of an oxide of Al and Ti 1.5 eV too high. So a change in the barrier for electrons between insulators was no better than predicting none.", "caveats": ["By our own rule, a cell is partly crystallised if its cations' strongest Bragg peak is over half a perfect crystal's. Glassy ones have 0.15 to 0.4 of it, and some lie between.", "The hybrid's gaps of these glasses can miss those of real films by about 2 eV either way. Silica's is 9.9 eV against a measured 8.9 (Afanas'ev and Stesmans, 2000), and MgO's barriers on GaN are 2.3 eV for holes and 0.1 for electrons, against a measured 1.2 and 2.8 (Supardan and colleagues, 2019)."], "quench_ps": 13.8, "partly_crystallised": false, "strongest_bragg_peak_of_the_cations": 0.14, "barriers_ev": {"electrons": 2.449, "holes": 3.085}, "r2scan_gap_at_one_k_point_ev": 2.474, "largest_force_left_ev_angstrom": 0.206, "structure_from_learned_potential": {"lattice_angstrom": [[9.228, 5.328, 0.0], [-9.228, 5.328, 0.0], [0.0, 0.0, 46.822]], "sites_fractional": [["Si", 0.9985, 0.4977, 0.5849], ["Si", 0.163, 0.8341, 0.5845], ["Si", 0.0034, 0.0067, 0.5849], ["Si", 0.1632, 0.3277, 0.5851], ["Si", 0.3382, 0.6693, 0.5857], ["Si", 0.3356, 0.1696, 0.584], ["Si", 0.4983, 0.4919, 0.5866], ["Si", 0.6602, 0.8317, 0.5862], ["Si", 0.4995, 0.003, 0.5842], ["Si", 0.6712, 0.3355, 0.5838], ["Si", 0.8405, 0.6733, 0.5855], ["Si", 0.8314, 0.1692, 0.5847], ["C", 0.1675, 0.666, 0.5734], ["C", 0.3313, 0.9998, 0.5719], ["C", 0.1689, 0.1677, 0.5705], ["C", 0.3331, 0.4983, 0.5735], ["C", 0.4993, 0.8352, 0.571], ["C", 0.5037, 0.3332, 0.571], ["C", 0.6657, 0.6651, 0.5743], ["C", 0.8306, 0.9996, 0.5735], ["C", 0.6661, 0.1672, 0.5706], ["C", 0.836, 0.5046, 0.5712], ["C", 0.0005, 0.839, 0.5709], ["C", 0.0001, 0.3328, 0.5711], ["Si", 0.1667, 0.6661, 0.532], ["Si", 0.3327, 0.9999, 0.5314], ["Si", 0.167, 0.1667, 0.531], ["Si", 0.3333, 0.4995, 0.5322], ["Si", 0.5, 0.8338, 0.5312], ["Si", 0.501, 0.3336, 0.5311], ["Si", 0.6663, 0.6661, 0.5324], ["Si", 0.8324, 0.9998, 0.532], ["Si", 0.6666, 0.1666, 0.5309], ["Si", 0.8338, 0.501, 0.5313], ["Si", 0.0, 0.8346, 0.5311], ["Si", 1.0, 0.3332, 0.5312], ["C", 0.1667, 0.5, 0.5182], ["C", 0.3333, 0.8333, 0.5182], ["C", 0.1667, 1.0, 0.5182], ["C", 0.3333, 0.3333, 0.5182], ["C", 0.5, 0.6667, 0.5182], ["C", 0.5, 0.1667, 0.5182], ["C", 0.6667, 0.5, 0.5182], ["C", 0.8333, 0.8333, 0.5182], ["C", 0.6667, 1.0, 0.5182], ["C", 0.8333, 0.3333, 0.5182], ["C", 0.0, 0.6667, 0.5182], ["C", 0.0, 0.1667, 0.5182], ["Si", 0.1667, 0.5, 0.4777], ["Si", 0.3333, 0.8333, 0.4777], ["Si", 0.1667, 1.0, 0.4777], ["Si", 0.3333, 0.3333, 0.4777], ["Si", 0.5, 0.6667, 0.4777], ["Si", 0.5, 0.1667, 0.4777], ["Si", 0.6667, 0.5, 0.4777], ["Si", 0.8333, 0.8333, 0.4777], ["Si", 0.6667, 1.0, 0.4777], ["Si", 0.8333, 0.3333, 0.4777], ["Si", 0.0, 0.6667, 0.4777], ["Si", 0.0, 0.1667, 0.4777], ["C", 0.1667, 0.6667, 0.4643], ["C", 0.3333, 0.0, 0.4643], ["C", 0.1667, 0.1667, 0.4643], ["C", 0.3333, 0.5, 0.4643], ["C", 0.5, 0.8333, 0.4643], ["C", 0.5, 0.3333, 0.4643], ["C", 0.6667, 0.6667, 0.4643], ["C", 0.8333, 0.0, 0.4643], ["C", 0.6667, 0.1667, 0.4643], ["C", 0.8333, 0.5, 0.4643], ["C", 0.0, 0.8333, 0.4643], ["C", 0.0, 0.3333, 0.4643], ["Si", 0.1667, 0.6667, 0.424], ["Si", 0.3333, 0.0, 0.424], ["Si", 0.1667, 0.1667, 0.424], ["Si", 0.3333, 0.5, 0.424], ["Si", 0.5, 0.8333, 0.424], ["Si", 0.5, 0.3333, 0.424], ["Si", 0.6667, 0.6667, 0.424], ["Si", 0.8333, 0.0, 0.424], ["Si", 0.6667, 0.1667, 0.424], ["Si", 0.8333, 0.5, 0.424], ["Si", 0.0, 0.8333, 0.424], ["Si", 0.0, 0.3333, 0.424], ["C", 1.0, 0.5, 0.4106], ["C", 0.1667, 0.8333, 0.4106], ["C", 0.0, 0.0, 0.4106], ["C", 0.1667, 0.3333, 0.4106], ["C", 0.3333, 0.6667, 0.4106], ["C", 0.3333, 0.1667, 0.4106], ["C", 0.5, 0.5, 0.4106], ["C", 0.6667, 0.8333, 0.4106], ["C", 0.5, 1.0, 0.4106], ["C", 0.6667, 0.3333, 0.4106], ["C", 0.8333, 0.6667, 0.4106], ["C", 0.8333, 0.1667, 0.4106], ["Si", 1.0, 0.5, 0.3702], ["Si", 0.1667, 0.8333, 0.3702], ["Si", 0.0, 0.0, 0.3702], ["Si", 0.1667, 0.3333, 0.3702], ["Si", 0.3333, 0.6667, 0.3702], ["Si", 0.3333, 0.1667, 0.3702], ["Si", 0.5, 0.5, 0.3702], ["Si", 0.6667, 0.8333, 0.3702], ["Si", 0.5, 1.0, 0.3702], ["Si", 0.6667, 0.3333, 0.3702], ["Si", 0.8333, 0.6667, 0.3702], ["Si", 0.8333, 0.1667, 0.3702], ["C", 0.1667, 0.6667, 0.3567], ["C", 0.3333, 0.0, 0.3567], ["C", 0.1667, 0.1667, 0.3567], ["C", 0.3333, 0.5, 0.3567], ["C", 0.5, 0.8333, 0.3567], ["C", 0.5, 0.3333, 0.3567], ["C", 0.6667, 0.6667, 0.3567], ["C", 0.8333, 0.0, 0.3567], ["C", 0.6667, 0.1667, 0.3567], ["C", 0.8333, 0.5, 0.3567], ["C", 0.0, 0.8333, 0.3567], ["C", 0.0, 0.3333, 0.3567], ["H", 0.1667, 0.6667, 0.3339], ["H", 0.3333, 0.0, 0.3339], ["H", 0.1667, 0.1667, 0.3339], ["H", 0.3333, 0.5, 0.3339], ["H", 0.5, 0.8333, 0.3339], ["H", 0.5, 0.3333, 0.3339], ["H", 0.6667, 0.6667, 0.3339], ["H", 0.8333, 0.0, 0.3339], ["H", 0.6667, 0.1667, 0.3339], ["H", 0.8333, 0.5, 0.3339], ["H", 0.0, 0.8333, 0.3339], ["H", 0.0, 0.3333, 0.3339], ["Si", 0.9971, 0.5025, 0.0003], ["Si", 0.1724, 0.8365, 0.0002], ["Si", 0.0053, 0.0033, 0.0009], ["Si", 0.1646, 0.3369, 0.9995], ["Si", 0.3383, 0.668, 0.9995], ["Si", 0.3284, 0.1674, 0.001], ["Si", 0.5016, 0.5018, 0.0004], ["Si", 0.6686, 0.8496, 0.9974], ["Si", 0.4931, 0.0022, 0.0012], ["Si", 0.6678, 0.3358, 0.0008], ["Si", 0.8332, 0.6686, 0.0005], ["Si", 0.8325, 0.1684, 0.9999], ["C", 0.1691, 0.6673, 0.0125], ["C", 0.3308, 0.0037, 0.015], ["C", 0.1661, 0.1721, 0.0143], ["C", 0.3331, 0.5003, 0.0131], ["C", 0.4999, 0.8371, 0.0131], ["C", 0.4987, 0.3334, 0.0133], ["C", 0.6671, 0.6757, 0.0114], ["C", 0.837, 0.0036, 0.0129], ["C", 0.6648, 0.1664, 0.0133], ["C", 0.8326, 0.503, 0.0148], ["C", 0.0026, 0.8343, 0.0128], ["C", 0.9983, 0.3356, 0.0128], ["Si", 0.1673, 0.6668, 0.0534], ["Si", 0.3328, 0.0007, 0.0545], ["Si", 0.1665, 0.168, 0.0542], ["Si", 0.3331, 0.4998, 0.0536], ["Si", 0.5002, 0.8337, 0.0536], ["Si", 0.4997, 0.3331, 0.0538], ["Si", 0.6668, 0.6691, 0.053], ["Si", 0.8336, 0.0002, 0.0535], ["Si", 0.6664, 0.1666, 0.0538], ["Si", 0.8333, 0.5005, 0.0543], ["Si", 0.0006, 0.8333, 0.0536], ["Si", 0.9995, 0.3334, 0.0536], ["C", 0.1667, 0.5, 0.0671], ["C", 0.3333, 0.8333, 0.0671], ["C", 0.1667, 1.0, 0.0671], ["C", 0.3333, 0.3333, 0.0671], ["C", 0.5, 0.6667, 0.0671], ["C", 0.5, 0.1667, 0.0671], ["C", 0.6667, 0.5, 0.0671], ["C", 0.8333, 0.8333, 0.0671], ["C", 0.6667, 1.0, 0.0671], ["C", 0.8333, 0.3333, 0.0671], ["C", 0.0, 0.6667, 0.0671], ["C", 0.0, 0.1667, 0.0671], ["Si", 0.1667, 0.5, 0.1076], ["Si", 0.3333, 0.8333, 0.1076], ["Si", 0.1667, 1.0, 0.1076], ["Si", 0.3333, 0.3333, 0.1076], ["Si", 0.5, 0.6667, 0.1076], ["Si", 0.5, 0.1667, 0.1076], ["Si", 0.6667, 0.5, 0.1076], ["Si", 0.8333, 0.8333, 0.1076], ["Si", 0.6667, 1.0, 0.1076], ["Si", 0.8333, 0.3333, 0.1076], ["Si", 0.0, 0.6667, 0.1076], ["Si", 0.0, 0.1667, 0.1076], ["C", 0.1667, 0.6667, 0.121], ["C", 0.3333, 0.0, 0.121], ["C", 0.1667, 0.1667, 0.121], ["C", 0.3333, 0.5, 0.121], ["C", 0.5, 0.8333, 0.121], ["C", 0.5, 0.3333, 0.121], ["C", 0.6667, 0.6667, 0.121], ["C", 0.8333, 0.0, 0.121], ["C", 0.6667, 0.1667, 0.121], ["C", 0.8333, 0.5, 0.121], ["C", 0.0, 0.8333, 0.121], ["C", 0.0, 0.3333, 0.121], ["Si", 0.1667, 0.6667, 0.1613], ["Si", 0.3333, 0.0, 0.1613], ["Si", 0.1667, 0.1667, 0.1613], ["Si", 0.3333, 0.5, 0.1613], ["Si", 0.5, 0.8333, 0.1613], ["Si", 0.5, 0.3333, 0.1613], ["Si", 0.6667, 0.6667, 0.1613], ["Si", 0.8333, 0.0, 0.1613], ["Si", 0.6667, 0.1667, 0.1613], ["Si", 0.8333, 0.5, 0.1613], ["Si", 0.0, 0.8333, 0.1613], ["Si", 0.0, 0.3333, 0.1613], ["C", 1.0, 0.5, 0.1747], ["C", 0.1667, 0.8333, 0.1747], ["C", 0.0, 0.0, 0.1747], ["C", 0.1667, 0.3333, 0.1747], ["C", 0.3333, 0.6667, 0.1747], ["C", 0.3333, 0.1667, 0.1747], ["C", 0.5, 0.5, 0.1747], ["C", 0.6667, 0.8333, 0.1747], ["C", 0.5, 1.0, 0.1747], ["C", 0.6667, 0.3333, 0.1747], ["C", 0.8333, 0.6667, 0.1747], ["C", 0.8333, 0.1667, 0.1747], ["Si", 1.0, 0.5, 0.2151], ["Si", 0.1667, 0.8333, 0.2151], ["Si", 0.0, 0.0, 0.2151], ["Si", 0.1667, 0.3333, 0.2151], ["Si", 0.3333, 0.6667, 0.2151], ["Si", 0.3333, 0.1667, 0.2151], ["Si", 0.5, 0.5, 0.2151], ["Si", 0.6667, 0.8333, 0.2151], ["Si", 0.5, 1.0, 0.2151], ["Si", 0.6667, 0.3333, 0.2151], ["Si", 0.8333, 0.6667, 0.2151], ["Si", 0.8333, 0.1667, 0.2151], ["C", 0.1667, 0.6667, 0.2286], ["C", 0.3333, 0.0, 0.2286], ["C", 0.1667, 0.1667, 0.2286], ["C", 0.3333, 0.5, 0.2286], ["C", 0.5, 0.8333, 0.2286], ["C", 0.5, 0.3333, 0.2286], ["C", 0.6667, 0.6667, 0.2286], ["C", 0.8333, 0.0, 0.2286], ["C", 0.6667, 0.1667, 0.2286], ["C", 0.8333, 0.5, 0.2286], ["C", 0.0, 0.8333, 0.2286], ["C", 0.0, 0.3333, 0.2286], ["H", 0.1667, 0.6667, 0.2514], ["H", 0.3333, 0.0, 0.2514], ["H", 0.1667, 0.1667, 0.2514], ["H", 0.3333, 0.5, 0.2514], ["H", 0.5, 0.8333, 0.2514], ["H", 0.5, 0.3333, 0.2514], ["H", 0.6667, 0.6667, 0.2514], ["H", 0.8333, 0.0, 0.2514], ["H", 0.6667, 0.1667, 0.2514], ["H", 0.8333, 0.5, 0.2514], ["H", 0.0, 0.8333, 0.2514], ["H", 0.0, 0.3333, 0.2514], ["O", 0.3675, 0.6906, 0.6205], ["O", 0.8723, 0.9431, 0.7967], ["O", 0.1378, 0.8756, 0.7393], ["O", 0.3631, 0.6689, 0.9649], ["B", 0.1225, 0.1695, 0.8385], ["O", 0.7034, 0.3367, 0.6187], ["O", 0.1578, 0.1836, 0.9299], ["O", 0.4136, 0.2825, 0.7485], ["O", 0.459, 0.5169, 0.7338], ["O", 0.8937, 0.7856, 0.7441], ["O", 0.346, 0.9308, 0.9228], ["B", 0.015, 0.7604, 0.7525], ["B", 0.7534, 0.6813, 0.8795], ["O", 0.0975, 0.3541, 0.9144], ["B", 0.4931, 0.9948, 0.6475], ["O", 0.7315, 0.9987, 0.745], ["B", 0.3368, 0.9257, 0.9518], ["B", 0.7103, 0.1151, 0.7445], ["O", 0.6403, 0.3369, 0.793], ["B", 0.1489, 0.4916, 0.9047], ["O", 0.239, 0.1394, 0.7134], ["B", 0.4378, 0.3182, 0.6336], ["O", 0.3829, 0.6777, 0.8447], ["O", 0.3628, 0.5887, 0.6946], ["B", 0.8828, 0.1631, 0.8394], ["O", 0.4932, 0.0896, 0.6663], ["O", 0.4151, 0.4405, 0.8576], ["O", 0.766, 0.6184, 0.7062], ["O", 0.6323, 0.5037, 0.8243], ["O", 0.0293, 0.7921, 0.7865], ["O", 0.4717, 0.3072, 0.6608], ["O", 0.4881, 0.4535, 0.6211], ["O", 0.0143, 0.0338, 0.6197], ["O", 0.5324, 0.4833, 0.7792], ["O", 0.0344, 0.0162, 0.9661], ["O", 0.1169, 0.5154, 0.8778], ["O", 0.8649, 0.7715, 0.8967], ["B", 0.1357, 0.2958, 0.9363], ["B", 0.7231, 0.2442, 0.8569], ["Ti", 0.8305, 0.5051, 0.9473], ["O", 0.6788, 0.1438, 0.8785], ["B", 0.8415, 0.551, 0.6992], ["O", 0.5213, 0.8623, 0.7186], ["O", 0.7054, 0.3704, 0.7446], ["B", 0.5013, 0.4995, 0.9376], ["O", 0.7849, 0.0195, 0.8357], ["O", 0.76, 0.5664, 0.8674], ["O", 0.4986, 0.0157, 0.6186], ["O", 0.963, 0.4631, 0.6196], ["B", 0.7704, 0.9131, 0.8172], ["B", 0.6471, 0.1468, 0.9066], ["O", 0.1593, 0.3471, 0.9643], ["O", 0.8346, 0.6575, 0.9654], ["O", 0.9924, 0.6182, 0.7509], ["O", 0.8182, 0.1565, 0.9649], ["B", 0.7146, 0.0348, 0.9504], ["B", 0.4662, 0.4255, 0.7533], ["B", 0.0096, 0.7757, 0.6335], ["B", 0.5995, 0.4369, 0.7974], ["B", 0.3546, 0.3043, 0.8683], ["B", 0.3423, 0.6099, 0.9384], ["B", 0.3452, 0.4989, 0.7172], ["O", 0.223, 0.6651, 0.7329], ["O", 0.2374, 0.6095, 0.9215], ["O", 0.466, 0.9958, 0.9666], ["B", 0.2352, 0.8627, 0.9036], ["O", 0.2044, 0.8501, 0.9655], ["O", 0.0153, 0.7936, 0.6619], ["O", 0.4213, 0.2618, 0.8888], ["O", 0.1178, 0.6838, 0.8234], ["O", 0.982, 0.2286, 0.7053], ["B", 0.6512, 0.8795, 0.7282], ["O", 0.1152, 0.0963, 0.8142], ["O", 0.6438, 0.7076, 0.8741], ["O", 0.1399, 0.8273, 0.619], ["O", 0.2979, 0.1536, 0.9658], ["O", 0.8292, 0.2035, 0.6194], ["B", 0.6777, 0.2913, 0.7689], ["B", 0.0829, 0.7416, 0.6796], ["B", 0.4962, 0.7908, 0.6329], ["O", 0.918, 0.5914, 0.9134], ["O", 0.4207, 0.5532, 0.9257], ["O", 0.2267, 0.7947, 0.6811], ["B", 0.7258, 0.3152, 0.7194], ["O", 0.2122, 0.3875, 0.7241], ["B", 0.015, 0.0409, 0.7922], ["O", 0.6604, 0.3269, 0.8515], ["O", 0.0635, 0.0823, 0.7651], ["O", 0.0279, 0.2198, 0.8431], ["O", 0.4834, 0.2192, 0.7054], ["B", 0.5328, 0.317, 0.9075], ["O", 0.671, 0.8982, 0.963], ["O", 0.3508, 0.1913, 0.6187], ["O", 0.9887, 0.6197, 0.6944], ["O", 0.0138, 0.4265, 0.7326], ["O", 0.7132, 0.1809, 0.7192], ["O", 0.6281, 0.8262, 0.6209], ["B", 0.686, 0.4628, 0.8476], ["Ti", 0.2227, 0.6727, 0.8558], ["B", 0.7848, 0.7296, 0.7238], ["O", 0.6512, 0.7776, 0.8189], ["B", 0.078, 0.5734, 0.738], ["O", 0.9649, 0.9997, 0.7003], ["B", 0.3767, 0.2143, 0.7223], ["O", 0.2653, 0.8264, 0.8775], ["O", 0.6904, 0.1695, 0.7699], ["B", 0.4798, 0.2023, 0.6764], ["Ti", 0.3456, 0.7467, 0.703], ["O", 0.5771, 0.4492, 0.9218], ["O", 0.6091, 0.2487, 0.915], ["O", 0.8334, 0.2605, 0.84], ["O", 0.1445, 0.2966, 0.6195], ["B", 0.962, 0.7323, 0.9065], ["B", 0.0743, 0.7377, 0.8045], ["O", 0.1013, 0.841, 0.9096], ["B", 0.8319, 0.3348, 0.6222], ["O", 0.6674, 0.0554, 0.9246], ["B", 0.0689, 0.1655, 0.6342], ["O", 0.8761, 0.6994, 0.6199], ["O", 0.492, 0.8692, 0.6564], ["Ti", 0.5282, 0.6325, 0.8434], ["O", 0.7735, 0.403, 0.696], ["O", 0.6922, 0.7818, 0.7209], ["O", 0.052, 0.1735, 0.6622], ["O", 0.2266, 0.1942, 0.8581], ["B", 0.0709, 0.3499, 0.7199], ["O", 0.6817, 0.3481, 0.9664], ["B", 0.9995, 0.13, 0.6892], ["O", 0.9812, 0.5025, 0.9655], ["B", 0.1642, 0.1127, 0.9537], ["Ti", 0.0752, 0.0034, 0.7316], ["O", 0.5078, 0.4951, 0.9662]]}, "structure_after_r2scan": {"lattice_angstrom": [[9.228, 5.328, 0.0], [-9.228, 5.328, 0.0], [0.0, 0.0, 46.822]], "sites_fractional": [["Si", 0.9984, 0.4961, 0.585], ["Si", 0.1626, 0.8322, 0.5851], ["Si", 0.0025, 0.004, 0.585], ["Si", 0.1619, 0.3252, 0.5856], ["Si", 0.3387, 0.6679, 0.5859], ["Si", 0.3349, 0.168, 0.5842], ["Si", 0.4983, 0.4905, 0.5869], ["Si", 0.6613, 0.83, 0.5859], ["Si", 0.4991, 0.0017, 0.5842], ["Si", 0.6706, 0.3337, 0.584], ["Si", 0.8399, 0.6704, 0.5856], ["Si", 0.8308, 0.1673, 0.5847], ["C", 0.1678, 0.6649, 0.5736], ["C", 0.3305, 0.9983, 0.5722], ["C", 0.1683, 0.166, 0.5708], ["C", 0.3324, 0.4962, 0.5739], ["C", 0.4997, 0.8342, 0.571], ["C", 0.5033, 0.3318, 0.5712], ["C", 0.6659, 0.6633, 0.5743], ["C", 0.8308, 0.9984, 0.5734], ["C", 0.6657, 0.1655, 0.5706], ["C", 0.8357, 0.5027, 0.5712], ["C", 0.0002, 0.8369, 0.5711], ["C", 0.0002, 0.3315, 0.5712], ["Si", 0.1668, 0.6659, 0.5321], ["Si", 0.3323, 0.9995, 0.5316], ["Si", 0.1669, 0.1664, 0.5312], ["Si", 0.333, 0.499, 0.5324], ["Si", 0.5, 0.8336, 0.5313], ["Si", 0.501, 0.3333, 0.5313], ["Si", 0.6663, 0.6655, 0.5325], ["Si", 0.8324, 0.9997, 0.532], ["Si", 0.6664, 0.1663, 0.531], ["Si", 0.8337, 0.5007, 0.5314], ["Si", 0.0001, 0.8344, 0.5314], ["Si", 0.0002, 0.333, 0.5314], ["C", 0.1667, 0.5, 0.5182], ["C", 0.3333, 0.8333, 0.5182], ["C", 0.1667, 1.0, 0.5182], ["C", 0.3333, 0.3333, 0.5182], ["C", 0.5, 0.6667, 0.5182], ["C", 0.5, 0.1667, 0.5182], ["C", 0.6667, 0.5, 0.5182], ["C", 0.8333, 0.8333, 0.5182], ["C", 0.6667, 1.0, 0.5182], ["C", 0.8333, 0.3333, 0.5182], ["C", 0.0, 0.6667, 0.5182], ["C", 0.0, 0.1667, 0.5182], ["Si", 0.1667, 0.5, 0.4777], ["Si", 0.3333, 0.8333, 0.4777], ["Si", 0.1667, 1.0, 0.4777], ["Si", 0.3333, 0.3333, 0.4777], ["Si", 0.5, 0.6667, 0.4777], ["Si", 0.5, 0.1667, 0.4777], ["Si", 0.6667, 0.5, 0.4777], ["Si", 0.8333, 0.8333, 0.4777], ["Si", 0.6667, 1.0, 0.4777], ["Si", 0.8333, 0.3333, 0.4777], ["Si", 0.0, 0.6667, 0.4777], ["Si", 0.0, 0.1667, 0.4777], ["C", 0.1667, 0.6667, 0.4643], ["C", 0.3333, 0.0, 0.4643], ["C", 0.1667, 0.1667, 0.4643], ["C", 0.3333, 0.5, 0.4643], ["C", 0.5, 0.8333, 0.4643], ["C", 0.5, 0.3333, 0.4643], ["C", 0.6667, 0.6667, 0.4643], ["C", 0.8333, 0.0, 0.4643], ["C", 0.6667, 0.1667, 0.4643], ["C", 0.8333, 0.5, 0.4643], ["C", 0.0, 0.8333, 0.4643], ["C", 0.0, 0.3333, 0.4643], ["Si", 0.1667, 0.6667, 0.424], ["Si", 0.3333, 0.0, 0.424], ["Si", 0.1667, 0.1667, 0.424], ["Si", 0.3333, 0.5, 0.424], ["Si", 0.5, 0.8333, 0.424], ["Si", 0.5, 0.3333, 0.424], ["Si", 0.6667, 0.6667, 0.424], ["Si", 0.8333, 0.0, 0.424], ["Si", 0.6667, 0.1667, 0.424], ["Si", 0.8333, 0.5, 0.424], ["Si", 0.0, 0.8333, 0.424], ["Si", 0.0, 0.3333, 0.424], ["C", 1.0, 0.5, 0.4106], ["C", 0.1667, 0.8333, 0.4106], ["C", 0.0, 0.0, 0.4106], ["C", 0.1667, 0.3333, 0.4106], ["C", 0.3333, 0.6667, 0.4106], ["C", 0.3333, 0.1667, 0.4106], ["C", 0.5, 0.5, 0.4106], ["C", 0.6667, 0.8333, 0.4106], ["C", 0.5, 1.0, 0.4106], ["C", 0.6667, 0.3333, 0.4106], ["C", 0.8333, 0.6667, 0.4106], ["C", 0.8333, 0.1667, 0.4106], ["Si", 1.0, 0.5, 0.3702], ["Si", 0.1667, 0.8333, 0.3702], ["Si", 0.0, 0.0, 0.3702], ["Si", 0.1667, 0.3333, 0.3702], ["Si", 0.3333, 0.6667, 0.3702], ["Si", 0.3333, 0.1667, 0.3702], ["Si", 0.5, 0.5, 0.3702], ["Si", 0.6667, 0.8333, 0.3702], ["Si", 0.5, 1.0, 0.3702], ["Si", 0.6667, 0.3333, 0.3702], ["Si", 0.8333, 0.6667, 0.3702], ["Si", 0.8333, 0.1667, 0.3702], ["C", 0.1667, 0.6667, 0.3567], ["C", 0.3333, 0.0, 0.3567], ["C", 0.1667, 0.1667, 0.3567], ["C", 0.3333, 0.5, 0.3567], ["C", 0.5, 0.8333, 0.3567], ["C", 0.5, 0.3333, 0.3567], ["C", 0.6667, 0.6667, 0.3567], ["C", 0.8333, 0.0, 0.3567], ["C", 0.6667, 0.1667, 0.3567], ["C", 0.8333, 0.5, 0.3567], ["C", 0.0, 0.8333, 0.3567], ["C", 0.0, 0.3333, 0.3567], ["H", 0.1667, 0.6667, 0.3339], ["H", 0.3333, 0.0, 0.3339], ["H", 0.1667, 0.1667, 0.3339], ["H", 0.3333, 0.5, 0.3339], ["H", 0.5, 0.8333, 0.3339], ["H", 0.5, 0.3333, 0.3339], ["H", 0.6667, 0.6667, 0.3339], ["H", 0.8333, 0.0, 0.3339], ["H", 0.6667, 0.1667, 0.3339], ["H", 0.8333, 0.5, 0.3339], ["H", 0.0, 0.8333, 0.3339], ["H", 0.0, 0.3333, 0.3339], ["Si", 0.9988, 0.5011, 0.0008], ["Si", 0.1715, 0.8343, 0.0007], ["Si", 0.0044, 0.0012, 0.001], ["Si", 0.1638, 0.3342, 0.9998], ["Si", 0.3375, 0.6654, 0.9993], ["Si", 0.328, 0.165, 0.001], ["Si", 0.5015, 0.4992, 0.9996], ["Si", 0.6681, 0.8452, 0.9981], ["Si", 0.4923, 0.9994, 0.0011], ["Si", 0.6679, 0.3339, 0.0002], ["Si", 0.8336, 0.6677, 0.0007], ["Si", 0.8319, 0.1652, 0.0], ["C", 0.1695, 0.6659, 0.0129], ["C", 0.3307, 0.0021, 0.0151], ["C", 0.1658, 0.1701, 0.0144], ["C", 0.3335, 0.4983, 0.0128], ["C", 0.4991, 0.8346, 0.0131], ["C", 0.4989, 0.3317, 0.0129], ["C", 0.6663, 0.6724, 0.0115], ["C", 0.8366, 0.0013, 0.0133], ["C", 0.6644, 0.1647, 0.013], ["C", 0.8328, 0.5012, 0.0146], ["C", 0.0022, 0.833, 0.0131], ["C", 0.9977, 0.3332, 0.013], ["Si", 0.1674, 0.6665, 0.0535], ["Si", 0.3328, 0.0005, 0.0545], ["Si", 0.1665, 0.1677, 0.0542], ["Si", 0.3332, 0.4994, 0.0534], ["Si", 0.4999, 0.8332, 0.0535], ["Si", 0.4996, 0.3326, 0.0535], ["Si", 0.6664, 0.6683, 0.053], ["Si", 0.8338, 0.9999, 0.0536], ["Si", 0.6661, 0.1662, 0.0536], ["Si", 0.8331, 0.5, 0.0542], ["Si", 0.0005, 0.833, 0.0537], ["Si", 0.9993, 0.3329, 0.0536], ["C", 0.1667, 0.5, 0.0671], ["C", 0.3333, 0.8333, 0.0671], ["C", 0.1667, 1.0, 0.0671], ["C", 0.3333, 0.3333, 0.0671], ["C", 0.5, 0.6667, 0.0671], ["C", 0.5, 0.1667, 0.0671], ["C", 0.6667, 0.5, 0.0671], ["C", 0.8333, 0.8333, 0.0671], ["C", 0.6667, 1.0, 0.0671], ["C", 0.8333, 0.3333, 0.0671], ["C", 0.0, 0.6667, 0.0671], ["C", 0.0, 0.1667, 0.0671], ["Si", 0.1667, 0.5, 0.1076], ["Si", 0.3333, 0.8333, 0.1076], ["Si", 0.1667, 1.0, 0.1076], ["Si", 0.3333, 0.3333, 0.1076], ["Si", 0.5, 0.6667, 0.1076], ["Si", 0.5, 0.1667, 0.1076], ["Si", 0.6667, 0.5, 0.1076], ["Si", 0.8333, 0.8333, 0.1076], ["Si", 0.6667, 1.0, 0.1076], ["Si", 0.8333, 0.3333, 0.1076], ["Si", 0.0, 0.6667, 0.1076], ["Si", 0.0, 0.1667, 0.1076], ["C", 0.1667, 0.6667, 0.121], ["C", 0.3333, 0.0, 0.121], ["C", 0.1667, 0.1667, 0.121], ["C", 0.3333, 0.5, 0.121], ["C", 0.5, 0.8333, 0.121], ["C", 0.5, 0.3333, 0.121], ["C", 0.6667, 0.6667, 0.121], ["C", 0.8333, 0.0, 0.121], ["C", 0.6667, 0.1667, 0.121], ["C", 0.8333, 0.5, 0.121], ["C", 0.0, 0.8333, 0.121], ["C", 0.0, 0.3333, 0.121], ["Si", 0.1667, 0.6667, 0.1613], ["Si", 0.3333, 0.0, 0.1613], ["Si", 0.1667, 0.1667, 0.1613], ["Si", 0.3333, 0.5, 0.1613], ["Si", 0.5, 0.8333, 0.1613], ["Si", 0.5, 0.3333, 0.1613], ["Si", 0.6667, 0.6667, 0.1613], ["Si", 0.8333, 0.0, 0.1613], ["Si", 0.6667, 0.1667, 0.1613], ["Si", 0.8333, 0.5, 0.1613], ["Si", 0.0, 0.8333, 0.1613], ["Si", 0.0, 0.3333, 0.1613], ["C", 1.0, 0.5, 0.1747], ["C", 0.1667, 0.8333, 0.1747], ["C", 0.0, 0.0, 0.1747], ["C", 0.1667, 0.3333, 0.1747], ["C", 0.3333, 0.6667, 0.1747], ["C", 0.3333, 0.1667, 0.1747], ["C", 0.5, 0.5, 0.1747], ["C", 0.6667, 0.8333, 0.1747], ["C", 0.5, 1.0, 0.1747], ["C", 0.6667, 0.3333, 0.1747], ["C", 0.8333, 0.6667, 0.1747], ["C", 0.8333, 0.1667, 0.1747], ["Si", 1.0, 0.5, 0.2151], ["Si", 0.1667, 0.8333, 0.2151], ["Si", 0.0, 0.0, 0.2151], ["Si", 0.1667, 0.3333, 0.2151], ["Si", 0.3333, 0.6667, 0.2151], ["Si", 0.3333, 0.1667, 0.2151], ["Si", 0.5, 0.5, 0.2151], ["Si", 0.6667, 0.8333, 0.2151], ["Si", 0.5, 1.0, 0.2151], ["Si", 0.6667, 0.3333, 0.2151], ["Si", 0.8333, 0.6667, 0.2151], ["Si", 0.8333, 0.1667, 0.2151], ["C", 0.1667, 0.6667, 0.2286], ["C", 0.3333, 0.0, 0.2286], ["C", 0.1667, 0.1667, 0.2286], ["C", 0.3333, 0.5, 0.2286], ["C", 0.5, 0.8333, 0.2286], ["C", 0.5, 0.3333, 0.2286], ["C", 0.6667, 0.6667, 0.2286], ["C", 0.8333, 0.0, 0.2286], ["C", 0.6667, 0.1667, 0.2286], ["C", 0.8333, 0.5, 0.2286], ["C", 0.0, 0.8333, 0.2286], ["C", 0.0, 0.3333, 0.2286], ["H", 0.1667, 0.6667, 0.2514], ["H", 0.3333, 0.0, 0.2514], ["H", 0.1667, 0.1667, 0.2514], ["H", 0.3333, 0.5, 0.2514], ["H", 0.5, 0.8333, 0.2514], ["H", 0.5, 0.3333, 0.2514], ["H", 0.6667, 0.6667, 0.2514], ["H", 0.8333, 0.0, 0.2514], ["H", 0.6667, 0.1667, 0.2514], ["H", 0.8333, 0.5, 0.2514], ["H", 0.0, 0.8333, 0.2514], ["H", 0.0, 0.3333, 0.2514], ["O", 0.3712, 0.6889, 0.6205], ["O", 0.8446, 0.8825, 0.7965], ["O", 0.0903, 0.8037, 0.7333], ["O", 0.3595, 0.6632, 0.9646], ["B", 0.1163, 0.1166, 0.8336], ["O", 0.7035, 0.3349, 0.6189], ["O", 0.1571, 0.1804, 0.9298], ["O", 0.3833, 0.1991, 0.7522], ["O", 0.4276, 0.4343, 0.7399], ["O", 0.8498, 0.7204, 0.742], ["O", 0.3368, 0.9252, 0.923], ["B", 0.971, 0.6966, 0.7486], ["B", 0.7501, 0.6746, 0.8795], ["O", 0.08, 0.342, 0.9159], ["B", 0.4906, 0.989, 0.6472], ["O", 0.6977, 0.9178, 0.7425], ["B", 0.3328, 0.9216, 0.9521], ["B", 0.6799, 0.0363, 0.7438], ["O", 0.6364, 0.263, 0.7961], ["B", 0.1299, 0.4792, 0.9062], ["O", 0.2151, 0.0825, 0.7141], ["B", 0.4386, 0.3162, 0.6338], ["O", 0.3571, 0.6517, 0.8497], ["O", 0.3112, 0.4949, 0.7028], ["B", 0.8782, 0.1184, 0.8377], ["O", 0.4764, 0.0754, 0.6663], ["O", 0.4126, 0.4077, 0.8505], ["O", 0.7417, 0.5506, 0.7039], ["O", 0.6706, 0.4688, 0.8219], ["O", 0.0053, 0.7449, 0.7832], ["O", 0.4729, 0.3028, 0.661], ["O", 0.4894, 0.4516, 0.6214], ["O", 0.0117, 0.028, 0.6199], ["O", 0.5201, 0.4014, 0.7828], ["O", 0.0333, 0.0137, 0.9663], ["O", 0.0877, 0.502, 0.88], ["O", 0.8489, 0.7651, 0.899], ["B", 0.1292, 0.2882, 0.9368], ["B", 0.7605, 0.2414, 0.8589], ["Ti", 0.8391, 0.5074, 0.9486], ["O", 0.7098, 0.1434, 0.8809], ["B", 0.8155, 0.4797, 0.6983], ["O", 0.4797, 0.7848, 0.7184], ["O", 0.6782, 0.2922, 0.7467], ["B", 0.4829, 0.4752, 0.937], ["O", 0.7709, 0.9771, 0.8348], ["O", 0.7919, 0.5962, 0.8626], ["O", 0.4975, 0.0155, 0.6185], ["O", 0.963, 0.4614, 0.6198], ["B", 0.7482, 0.8645, 0.8171], ["B", 0.652, 0.1361, 0.9072], ["O", 0.156, 0.3405, 0.9646], ["O", 0.8382, 0.6583, 0.9658], ["O", 0.9418, 0.5527, 0.7495], ["O", 0.8189, 0.1497, 0.9651], ["B", 0.7154, 0.0255, 0.951], ["B", 0.443, 0.3423, 0.7583], ["B", 0.0069, 0.7521, 0.634], ["B", 0.6078, 0.3735, 0.7994], ["B", 0.3571, 0.2711, 0.8613], ["B", 0.3306, 0.5964, 0.9387], ["B", 0.3057, 0.415, 0.7263], ["O", 0.1804, 0.5977, 0.7388], ["O", 0.2263, 0.5978, 0.9219], ["O", 0.4627, 0.9907, 0.9665], ["B", 0.2221, 0.8577, 0.9046], ["O", 0.2015, 0.8459, 0.966], ["O", 0.0088, 0.7392, 0.6627], ["O", 0.4266, 0.2372, 0.8824], ["O", 0.0965, 0.6611, 0.8242], ["O", 0.9696, 0.185, 0.7079], ["B", 0.6124, 0.8014, 0.7254], ["O", 0.0935, 0.0293, 0.8108], ["O", 0.6194, 0.6673, 0.8771], ["O", 0.1381, 0.8215, 0.6197], ["O", 0.2963, 0.1495, 0.9659], ["O", 0.8291, 0.2014, 0.6195], ["B", 0.6604, 0.2137, 0.7708], ["B", 0.0616, 0.6674, 0.6786], ["B", 0.5013, 0.7902, 0.6326], ["O", 0.9108, 0.5902, 0.9141], ["O", 0.3985, 0.528, 0.9263], ["O", 0.2037, 0.7066, 0.6808], ["B", 0.6977, 0.2423, 0.7208], ["O", 0.175, 0.3175, 0.7376], ["B", 0.9866, 0.9746, 0.7898], ["O", 0.7372, 0.3558, 0.8587], ["O", 0.0247, 0.013, 0.7623], ["O", 0.0223, 0.1645, 0.8405], ["O", 0.4633, 0.1996, 0.7055], ["B", 0.5186, 0.2892, 0.905], ["O", 0.6718, 0.8904, 0.9637], ["O", 0.3488, 0.1902, 0.619], ["O", 0.96, 0.5429, 0.6917], ["O", 0.9745, 0.3573, 0.7392], ["O", 0.6776, 0.1047, 0.7193], ["O", 0.6321, 0.8226, 0.6206], ["B", 0.7331, 0.4698, 0.8472], ["Ti", 0.1972, 0.6561, 0.8577], ["B", 0.7476, 0.6584, 0.7206], ["O", 0.6248, 0.7318, 0.8204], ["B", 0.0343, 0.5048, 0.7422], ["O", 0.9441, 0.9591, 0.696], ["B", 0.3515, 0.1579, 0.7238], ["O", 0.2442, 0.813, 0.8785], ["O", 0.67, 0.0899, 0.7702], ["B", 0.4687, 0.1908, 0.6762], ["Ti", 0.2973, 0.6566, 0.7078], ["O", 0.5406, 0.4113, 0.9202], ["O", 0.5928, 0.2214, 0.9142], ["O", 0.8424, 0.2261, 0.8387], ["O", 0.1392, 0.2903, 0.6201], ["B", 0.9514, 0.7318, 0.9079], ["B", 0.052, 0.7044, 0.8034], ["O", 0.0906, 0.8414, 0.911], ["B", 0.8319, 0.3326, 0.6224], ["O", 0.6633, 0.0418, 0.9258], ["B", 0.0648, 0.1585, 0.6345], ["O", 0.8746, 0.6903, 0.62], ["O", 0.4995, 0.8702, 0.6556], ["Ti", 0.5012, 0.6065, 0.8466], ["O", 0.747, 0.3309, 0.6977], ["O", 0.6509, 0.7046, 0.7158], ["O", 0.0462, 0.1624, 0.6628], ["O", 0.2357, 0.1563, 0.8503], ["B", 0.0415, 0.2871, 0.7277], ["O", 0.6851, 0.3479, 0.9657], ["B", 0.986, 0.0976, 0.6884], ["O", 0.9892, 0.5034, 0.9658], ["B", 0.163, 0.1089, 0.9538], ["Ti", 0.0407, 0.9438, 0.7279], ["O", 0.5124, 0.4918, 0.9653]]}, "definitions": "The barrier for holes is the channel's valence edge less the insulator's, and that for electrons is the insulator's conduction edge less the channel's. By our own rule, the glass's valence edge passes over one filled level for every 20 anions, which in oxides usually puts it 0.2 to 0.7 eV under the highest, and with nitrogen can put it further. Its conduction edge passes over up to as many empty levels that are spread over fewer than ten atoms.", "run_times": ["r²SCAN and HSE06 on the channel's crystal (8 atoms): 8 s on 16 vCPUs (Intel Xeon).", "melt, quench and vibrations of the glass with PET-MAD, 6 runs (130 atoms): 2,050 to 2,421 s each on 4 vCPUs (Intel Xeon).", "r²SCAN relaxation of the glass in the DFT code, 6 runs (130 atoms): 234 to 874 s each on 16 vCPUs (AMD EPYC).", "levels of the glass in the DFT code, once with HSE06 and twice with dielectric-dependent PBE0, 6 runs (130 atoms): 256 to 439 s each on 16 vCPUs (AMD EPYC).", "melt and quench of the insulator on the channel with PET-MAD, 10 runs (300 atoms): 1,694 to 3,412 s each on 16 vCPUs (AMD EPYC).", "r²SCAN relaxation of the stack in the DFT code, 10 runs (396 atoms): 283 to 618 s each on 16 vCPUs (Intel Xeon)."]}